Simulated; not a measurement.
{"material": "amorphous C₅₁H₂₀Si₁₆N₁₃ at 2.572 g/cm³", "nominal_atomic_percent": {"C": 51.0, "H": 20.0, "N": 13.0, "Si": 16.0}, "how_its_cells_were_made": "Learned potentials (NEPs) cooled 6 melts of about 115 atoms (starting temperature 4000 K) at 8.8 to 35 K/ps, at the stated density. Of several coolings of each, the amorphous one of lowest energy was annealed by the learned potential PET-MAD. The amorphous ones were 6 from NEP89. VASP, in r²SCAN+rVV10 without spin, then relaxed each glass's atoms at 0 K. Springs hindered gas molecules from forming while it was hot. The density is an input. So fast a quench leaves far more dangling bonds than a real film has, and the composition may really crystallise or unmix.", "caution": "Some of these results are doubtful; see the notes after them.", "cell": "Number 6 of 6. One cell's values scatter about the glass's.", "atoms_in_the_cell": {"C": 59, "H": 23, "N": 15, "Si": 19}, "structure": {"method": "A learned potential's quench, last relaxed in r²SCAN+rVV10 by our DFT code.", "cubic_cell_side_angstrom": 9.84, "positions_angstrom": {"C": [[4.42, 5.68, 1.29], [9.68, 2.01, 5.98], [6.35, 7.03, 0.82], [0.16, 4.09, 7.34], [8.92, 4.83, 9.77], [0.09, 5.91, 0.25], [3.96, 9.12, 6.41], [2.75, 6.84, 7.4], [4.01, 0.32, 5.37], [2.9, 1.32, 5.51], [9.59, 6.43, 6.58], [1.81, 3.46, 9.02], [6.39, 3.2, 1.58], [0.54, 3.36, 8.53], [5.61, 9.31, 0.97], [8.99, 7.12, 0.74], [3.08, 3.67, 6.96], [5.19, 6.31, 0.35], [3.77, 4.77, 9.15], [1.3, 8.93, 0.64], [4.78, 5.79, 8.82], [4.47, 5.72, 2.69], [4.72, 6.26, 4.96], [1.98, 0.37, 0.97], [2.97, 0.56, 9.82], [0.41, 3.12, 1.01], [0.77, 6.13, 8.76], [3.98, 3.73, 5.71], [4.36, 1.1, 8.13], [7.7, 5.38, 9.55], [5.49, 7.89, 3.12], [7.6, 6.67, 0.4], [9.39, 3.4, 9.64], [3.89, 1.5, 9.41], [2.62, 2.79, 3.69], [0.28, 5.48, 7.6], [5.7, 8.79, 4.33], [9.76, 3.54, 6.1], [0.27, 5.92, 5.28], [4.23, 6.88, 7.83], [3.19, 2.63, 4.9], [9.69, 4.53, 5.0], [2.98, 3.82, 2.8], [2.99, 3.96, 8.29], [5.87, 8.09, 1.77], [3.76, 5.04, 4.87], [9.71, 2.93, 2.21], [4.99, 6.66, 3.55], [5.16, 1.25, 3.33], [2.01, 8.37, 9.31], [2.92, 9.35, 8.87], [2.77, 3.85, 1.41], [1.66, 7.26, 8.45], [3.77, 4.77, 3.4], [1.76, 3.33, 0.62], [6.48, 2.41, 0.34], [3.76, 9.7, 7.76], [4.95, 0.23, 4.39], [3.6, 4.73, 0.67]], "H": [[5.35, 3.53, 1.68], [5.67, 5.83, 5.24], [0.34, 4.15, 4.1], [6.93, 4.15, 1.51], [2.49, 5.84, 7.09], [9.77, 1.65, 7.02], [4.76, 0.03, 1.33], [4.37, 7.77, 8.44], [5.7, 0.72, 2.55], [2.76, 1.44, 6.59], [8.64, 2.96, 2.27], [4.14, 2.41, 0.07], [8.86, 4.91, 2.08], [2.19, 3.15, 6.68], [2.72, 5.32, 5.11], [0.83, 5.67, 1.02], [1.41, 1.2, 1.35], [2.07, 1.95, 3.29], [8.56, 2.7, 9.54], [5.28, 8.94, 9.82], [0.42, 2.73, 3.1], [4.27, 1.62, 2.84], [1.92, 5.88, 3.16]], "N": [[7.01, 0.45, 8.45], [8.36, 8.5, 3.23], [6.27, 2.98, 8.96], [7.88, 1.39, 3.73], [7.99, 9.48, 5.88], [6.72, 7.61, 7.23], [8.53, 0.26, 1.07], [9.1, 8.81, 8.34], [0.66, 0.27, 3.48], [6.62, 2.09, 6.24], [8.45, 5.58, 2.71], [1.14, 9.07, 6.14], [7.53, 6.61, 4.93], [6.76, 4.8, 6.89], [6.72, 3.9, 4.27]], "Si": [[7.64, 6.31, 6.6], [7.63, 9.04, 7.51], [7.41, 8.35, 4.63], [8.86, 0.26, 2.84], [1.34, 6.91, 4.04], [0.36, 8.1, 7.28], [6.33, 4.71, 8.56], [7.96, 5.11, 4.21], [1.09, 0.69, 5.16], [2.53, 7.98, 5.87], [6.03, 1.65, 7.77], [1.9, 9.05, 2.61], [8.01, 1.32, 5.47], [5.99, 3.64, 5.81], [6.98, 0.6, 0.33], [5.12, 7.63, 6.3], [9.18, 7.14, 2.62], [6.57, 2.45, 3.28], [9.38, 8.84, 0.2]]}}, "density": {"method": "It's an input.", "g_per_cm3": 2.57}, "pressure": {"method": "The static pressure at that density, in r²SCAN+rVV10 by our DFT code.", "known_error": "It was within 1.5 GPa of VASP's in 19 films. It depends on the quench, and isn't a prediction of a deposited film's stress.", "gpa": 6.3}, "thermal_conductivity": {"method": "Calculated by the harmonic theory of Allen and Feldman, in r²SCAN+rVV10 without spin, by our plane-wave PAW DFT code. That relaxed the cell's atoms again at its volume, to 0.003 eV/Å, and found its force constants by perturbation theory, at 500 eV and the k-point (¼, ¼, ¼). They were interpolated to 4×4×4 wavevectors. The long-ranged forces of the Born charges are left out in this cell, where the filled and empty levels at that k-point, which may be a defect's, lie within 0.5 eV, and the levels there are smeared by 0.05 eV. A mode's diffusivity sums its couplings to the others by the heat flux, and we gave that sum's delta function a Gaussian's standard deviation of 2.3 meV, which is four spacings of the lower half of the modes. The modes have Bose–Einstein statistics, and the structure is frozen at every temperature. Anharmonicity, the long free paths of sound waves, any electrons' heat and a film's interfaces are left out.", "known_error": "It failed its check, and can read far too low. For 17 films of silicon nitride, silicon and carbon at room temperature, it gave a median 0.7 of the measured value, and 0.4 to 1.0 for eight in ten. It told them apart no better than one constant does. Hydrogenated silicon came out at a third of the measured value, and a bulk diamond-like carbon at under a tenth. Three carbon films read 0.8 to 1.5 at room temperature, and 0.4 to 0.9 at 100 K.", "cautions": ["Some of these results are doubtful; see the notes after them."], "at_300_k_w_per_m_k": 1.27, "along_x_y_and_z_at_300_k_w_per_m_k": [1.03, 1.21, 1.56], "by_temperature_w_per_m_k": {"100 K": 0.448, "150 K": 0.731, "200 K": 0.958, "250 K": 1.13, "300 K": 1.27, "400 K": 1.45, "500 K": 1.56, "600 K": 1.63}, "notes_on_the_results": {"cautions": ["In this cell, halving or doubling the Gaussian changes the value at 100 K by 20%."]}}, "notes_on_the_results": {"caution": ["Some or all of this glass's cells have partly unmixed, into domains about as wide as a cell. So the values can depend on the cell's size, and needn't be a uniform glass's."]}, "run_times": ["r²SCAN+rVV10 relaxation, perturbation theory and Allen–Feldman sums in our DFT code (116 atoms): 498 s on 16 vCPUs (AMD EPYC)."]}